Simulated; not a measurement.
{"material": "Pd₂Ga on AlN(000-1)", "family": "contacts to nitride semiconductors", "design": {"semiconductor": "AlN", "face": "(000-1)", "contact": "Pd2Ga"}, "name": "Pd₂Ga on AlN(000-1)", "semiconductor": "AlN", "semiconductor_face": "(000-1)", "contact": "Pd2Ga", "contact_structure": "relaxed from COD 8102983", "contact_space_group": "Pnma", "spin": "none, so any magnetic order is left out", "terminating_element": null, "segregated_element": null, "method": "Periodic cells of alternating semiconductor and contact, each with two interfaces and its own orientation of the contact, which takes the strain. The learned potential PET-MAD chose each cell's endings and arrangement. Our DFT code then relaxed all but the semiconductor's middle in r²SCAN (PAW, 480 eV). A barrier joins r²SCAN's Fermi level to the bulk's HSE06 band edges through the electrostatic potential in that middle, with spin–orbit coupling in the valence edge. It is the named face's, and the interface energy is the mean of that face's and the opposite one's. The interface energy is against the bulk semiconductor and the strained contact, whose strain energy is the learned potential's, at the chemical potentials given, which are in the middle of any range that is left free, and against the pure element for any added atoms. That with no reservoir has each cell at the potentials that favour it least, of those that the two crystals allow. A relaxation has settled once its forces are under 0.12 eV/Å and the next step promises under 0.03 eV, or once they are under 0.35 eV/Å and two steps have gained under 0.03 eV.", "check_against_measurements": {"summary": "This method failed its comparison with measurements on such contacts. Against published electron barriers of 13 contacts on GaN and AlN, it was 1.16 eV off (root mean square), though studies of n-type and p-type layers differ by more than that among themselves. Within one study, the difference between two contacts was 1.00 eV off, which is worse than the 0.42 eV of predicting none. AlGaN₂, BN, most compounds and interface energies are unchecked. That comparison came before the search was made to favour stoichiometric faces, and a rerun of most of its cases was still worse than predicting none. The calculated gaps of GaN and AlN are 3.15 and 5.61 eV, against a measured 3.43 (Liu et al., MRS Proceedings) and 6.02 (Physical Review B 82, 075208, 2010). So these values are this method's, and aren't known to be a real contact's.", "properties": {}}, "notes": ["on this polar face the barrier is rough, as the potential's slope in the semiconductor's middle is followed in a straight line to the face", "every interface is clean and at 0 K; the search lets the outer 3 to 4 Å of each crystal mix, which for a reactive metal can take up most or all of the contact, as that may be only 11 Å thick", "the search is short and can miss the lowest arrangement, and the barriers have no image lowering or band bending", "the k-mesh is shifted to leave out the zone's centre, so states at a band's very edge aren't sampled; a negative barrier means that the Fermi level lies in the band, and its size is rough", "VASP supplied the band edges' small steps from the k-mesh to the true extrema, and the spin–orbit shift", "in choosing the cells, any more or less N than a stoichiometric face has was priced at whichever end of the semiconductor's range of chemical potentials favours it least", "the search could add or remove outer atoms, so the element that meets the contact needn't be the one that usually ends this face"], "electron_barrier_eV": 3.6, "hole_barrier_eV": 2.01, "hse06_band_gap_eV": 5.61, "interface_energy_J_per_m2": 2.16, "interface_energy_with_no_reservoir_J_per_m2": 2.2, "values_are": "means over the cells", "cells_without_a_result": 0, "barrier_standard_error_eV": 0.25, "barrier_standard_error_is": "from these cells' scatter", "chemical_potentials_against_the_elements_eV": {"Al": -1.63, "N": -1.63, "Pd": -0.49, "Ga": -0.98}, "cells": [{"contact_face": "(001)", "contact_strains_percent": [2.2, -2.9], "area_angstrom2": 66.8, "formula": "Al72Ga30N72Pd60", "electron_barrier_eV": 3.85, "hole_barrier_eV": 1.76, "interface_energy_J_per_m2": 2.22, "rough_electron_barrier_at_the_opposite_face_eV": 2.5, "k_mesh": [6, 2, 1], "largest_force_eV_per_angstrom": 0.02, "relaxation_settled": true, "thickest_mixed_layer_angstrom": 0.0, "contact_atoms": 90, "contact_atoms_over_3.6_angstrom_from_the_semiconductors": 70, "structure_from_the_learned_potential": {"lattice_angstrom": [[4.659, 2.69, 0.0], [-6.212, 10.759, 0.0], [0.33, -3.828, 42.556]], "species": ["Ga", "Ga", "Ga", "Pd", "Pd", "Pd", "Pd", "Pd", "Pd", "Ga", "Ga", "Ga", "Pd", "Pd", "Pd", "Pd", "Pd", "Pd", "Al", "Al", "Al", "Al", "Al", "Al", "Al", "Al", "N", "N", "N", "N", "N", "N", "N", "N", "Al", "Al", "Al", "Al", "Al", "Al", "Al", "Al", "N", "N", "N", "N", "N", "N", "N", "N", "Al", "Al", "Al", "Al", "Al", "Al", "Al", "Al", "N", "N", "N", "N", "N", "N", "N", "N", "Al", "Al", "Al", "Al", "Al", "Al", "Al", "Al", "N", "N", "N", "N", "N", "N", "N", "N", "Al", "Al", "Al", "Al", "Al", "Al", "Al", "Al", "N", "N", "N", "N", "N", "N", "N", "N", "Al", "Al", "Al", "Al", "Al", "Al", "Al", "Al", "N", "N", "N", "N", "N", "N", "N", "N", "Al", "Al", "Al", "Al", "Al", "Al", "Al", "Al", "N", "N", "N", "N", "N", "N", "N", "N", "Al", "Al", "Al", "Al", "Al", "Al", "Al", "Al", "N", "N", "N", "N", "N", "N", "N", "N", "Al", "Al", "Al", "Al", "Al", "Al", "Al", "Al", "N", "N", "N", "N", "N", "N", "N", "N", "Ga", "Ga", "Ga", "Pd", "Pd", "Pd", "Pd", "Pd", "Pd", "Ga", "Ga", "Ga", "Pd", "Pd", "Pd", "Pd", "Pd", "Pd", "Ga", "Ga", "Ga", "Pd", "Pd", "Pd", "Pd", "Pd", "Pd", "Ga", "Ga", "Ga", "Pd", "Pd", "Pd", "Pd", "Pd", "Pd", "Ga", "Ga", "Ga", "Pd", "Pd", "Pd", "Pd", "Pd", "Pd", "Ga", "Ga", "Ga", "Pd", "Pd", "Pd", "Pd", "Pd", "Pd", "Ga", "Ga", "Ga", "Pd", "Pd", "Pd", "Pd", "Pd", "Pd", "Ga", "Ga", "Ga", "Pd", "Pd", "Pd", "Pd", "Pd", "Pd"], "cartesian_positions_angstrom": [[-0.25, 6.852, -15.021], [-2.303, 10.434, -15.029], [1.826, 3.285, -15.018], [-0.384, 1.999, -14.838], [-4.518, 9.165, -14.818], [-2.428, 5.595, -14.731], [-3.953, 11.888, -13.708], [-1.856, 8.331, -13.621], [0.196, 4.7, -13.628], [-1.52, 13.296, -13.307], [0.553, 9.722, -13.26], [2.643, 6.105, -13.26], [0.522, 7.28, -12.535], [-1.625, 10.879, -12.516], [2.513, 3.645, -12.497], [-3.945, 9.522, -12.227], [0.185, 2.252, -12.22], [-1.789, 5.996, -12.151], [-1.536, 8.058, -10.397], [0.011, 5.392, -10.344], [0.026, 0.048, -10.301], [-1.521, 2.642, -10.271], [-0.037, 10.786, -10.263], [-3.079, 10.769, -10.225], [1.515, 8.037, -10.207], [1.574, 2.708, -10.19], [-3.079, 8.935, -9.708], [-0.029, 8.98, -9.707], [1.572, 6.232, -9.693], [-0.007, 3.62, -9.682], [-1.555, 6.278, -9.688], [-4.634, 11.66, -9.66], [-1.559, 11.707, -9.653], [3.134, 3.572, -9.614], [-0.017, 8.967, -7.764], [-3.099, 8.956, -7.759], [1.554, 6.258, -7.752], [-1.552, 6.278, -7.754], [-0.005, 3.596, -7.742], [-4.656, 11.654, -7.727], [-1.553, 11.671, -7.727], [3.118, 3.584, -7.703], [1.545, 8.065, -7.212], [0.002, 10.758, -7.192], [-3.1, 10.75, -7.184], [-1.554, 8.064, -7.185], [-0.004, 5.384, -7.18], [1.549, 2.692, -7.175], [-1.55, 2.694, -7.17], [-6.202, 10.762, -7.151], [-4.656, 8.066, -5.269], [-3.102, 10.754, -5.263], [1.55, 8.069, -5.278], [-1.553, 8.067, -5.267], [3.106, 5.384, -5.258], [-0.001, 5.382, -5.263], [0.005, -0.001, -5.247], [1.551, 2.691, -5.258], [-1.55, 11.651, -4.69], [1.558, 0.896, -4.686], [0.0, 8.963, -4.696], [-3.106, 8.963, -4.691], [1.551, 6.279, -4.692], [-1.558, 6.274, -4.694], [3.106, 3.588, -4.688], [-0.0, 3.589, -4.687], [-1.553, 11.656, -2.781], [1.553, 0.897, -2.781], [0.0, 8.966, -2.781], [-3.106, 8.966, -2.781], [1.553, 6.276, -2.781], [-1.553, 6.276, -2.781], [3.106, 3.586, -2.781], [0.0, 3.586, -2.781], [-4.659, 8.069, -2.193], [-3.106, 10.759, -2.193], [1.553, 8.069, -2.193], [-1.553, 8.069, -2.193], [3.106, 5.38, -2.193], [0.0, 5.38, -2.193], [0.0, 0.0, -2.193], [1.553, 2.69, -2.193], [-4.659, 8.069, -0.294], [-3.106, 10.759, -0.294], [1.553, 8.069, -0.294], [-1.553, 8.069, -0.294], [3.106, 5.38, -0.294], [0.0, 5.38, -0.294], [0.0, 0.0, -0.294], [1.553, 2.69, -0.294], [-1.553, 11.656, 0.294], [1.553, 0.897, 0.294], [0.0, 8.966, 0.294], [-3.106, 8.966, 0.294], [1.553, 6.276, 0.294], [-1.553, 6.276, 0.294], [3.106, 3.586, 0.294], [0.0, 3.586, 0.294], [-1.553, 11.656, 2.193], [1.553, 0.897, 2.193], [0.0, 8.966, 2.193], [-3.106, 8.966, 2.193], [1.553, 6.276, 2.193], [-1.553, 6.276, 2.193], [3.106, 3.586, 2.193], [0.0, 3.586, 2.193], [-4.659, 8.069, 2.781], [-3.106, 10.759, 2.781], [1.553, 8.069, 2.781], [-1.553, 8.069, 2.781], [3.106, 5.38, 2.781], [0.0, 5.38, 2.781], [0.0, 0.0, 2.781], [1.553, 2.69, 2.781], [-4.656, 8.066, 4.678], [-3.102, 10.761, 4.686], [1.553, 8.067, 4.692], [-1.549, 8.066, 4.68], [3.105, 5.38, 4.692], [-0.001, 5.378, 4.687], [-0.001, 0.004, 4.678], [1.552, 2.693, 4.681], [-1.543, 11.661, 5.259], [1.55, 0.9, 5.258], [-0.003, 8.964, 5.276], [-3.103, 8.96, 5.258], [1.548, 6.272, 5.277], [-1.552, 6.277, 5.281], [3.103, 3.583, 5.276], [0.002, 3.586, 5.281], [-3.107, 8.956, 7.152], [1.544, 0.9, 7.152], [-1.525, 11.672, 7.157], [1.544, 6.271, 7.186], [-0.005, 8.967, 7.186], [3.105, 3.581, 7.186], [-1.556, 6.281, 7.189], [0.002, 3.58, 7.19], [-3.093, 10.766, 7.673], [1.552, 8.068, 7.745], [3.104, 5.379, 7.746], [-4.647, 8.069, 7.766], [0.006, 0.009, 7.766], [1.556, 2.669, 7.789], [-1.569, 8.082, 7.788], [-0.013, 5.371, 7.789], [-3.043, 10.793, 9.521], [1.53, 8.031, 9.646], [3.063, 5.376, 9.647], [1.609, 2.631, 9.706], [-1.573, 8.144, 9.706], [-4.642, 8.061, 9.698], [0.003, 0.015, 9.698], [0.022, 5.39, 9.705], [-1.537, 11.662, 10.149], [3.105, 3.6, 10.211], [0.014, 8.955, 10.212], [-1.579, 6.305, 10.221], [0.014, 3.546, 10.222], [1.547, 6.272, 10.232], [-3.152, 9.065, 10.275], [-4.595, 11.562, 10.278], [-4.021, 10.23, 11.781], [-1.903, 6.478, 12.079], [-0.0, 3.176, 12.08], [0.393, 8.114, 12.239], [2.569, 4.344, 12.241], [-1.589, 11.63, 12.296], [0.52, 0.92, 13.236], [-3.601, 8.057, 13.234], [-1.674, 4.412, 13.441], [0.834, 5.858, 13.518], [-1.189, 9.484, 13.554], [2.963, 2.289, 13.556], [-3.35, 10.613, 14.299], [0.824, 3.479, 14.411], [-1.23, 7.038, 14.411], [-1.01, 11.967, 14.962], [1.061, 8.409, 14.998], [3.157, 4.779, 15.0], [0.632, 0.946, 15.784], [-1.443, 4.542, 15.924], [-3.521, 8.139, 15.783], [2.818, 2.207, 16.12], [0.769, 5.818, 16.14], [-1.334, 9.399, 16.118], [0.224, 3.092, 17.17], [-1.866, 6.711, 17.169], [-3.935, 10.277, 17.132], [2.422, 4.372, 17.464], [0.344, 7.974, 17.46], [-1.731, 11.549, 17.456], [-0.105, 0.523, 18.282], [-2.185, 4.114, 18.333], [-4.257, 7.711, 18.28], [2.219, 1.868, 18.901], [0.144, 5.456, 18.906], [-1.929, 9.05, 18.898], [0.086, 3.03, 19.731], [-1.986, 6.619, 19.73], [-4.062, 10.203, 19.71], [2.544, 4.445, 20.024], [0.467, 8.039, 20.017], [-1.601, 11.622, 20.015], [0.471, 0.863, 21.067], [-1.596, 4.45, 21.086], [-3.671, 8.038, 21.063], [2.932, 2.283, 21.372], [0.864, 5.871, 21.372], [-1.212, 9.458, 21.363], [0.796, 3.439, 22.196], [-1.274, 7.03, 22.195], [-3.348, 10.614, 22.19], [3.124, 4.785, 22.808], [1.057, 8.374, 22.789], [-1.018, 11.962, 22.783], [0.602, 0.938, 23.63], [-1.47, 4.522, 23.642], [-3.536, 8.116, 23.62], [2.796, 2.213, 23.934], [0.735, 5.788, 23.932], [-1.341, 9.377, 23.92], [0.21, 3.102, 24.972], [-1.854, 6.689, 24.972], [-3.93, 10.283, 24.975], [2.412, 4.375, 25.285], [0.354, 7.958, 25.23], [-1.722, 11.556, 25.216], [-0.111, 0.533, 26.107], [-2.171, 4.114, 26.12], [-4.256, 7.696, 26.071], [2.208, 1.886, 26.738], [0.162, 5.443, 26.73], [-1.928, 9.04, 26.715]]}, "structure_relaxed_in_r2scan": {"lattice_angstrom": [[4.659, 2.69, 0.0], [-6.212, 10.759, 0.0], [0.379, -3.795, 42.62]], "species": ["Ga", "Ga", "Ga", "Pd", "Pd", "Pd", "Pd", "Pd", "Pd", "Ga", "Ga", "Ga", "Pd", "Pd", "Pd", "Pd", "Pd", "Pd", "Al", "Al", "Al", "Al", "Al", "Al", "Al", "Al", "N", "N", "N", "N", "N", "N", "N", "N", "Al", "Al", "Al", "Al", "Al", "Al", "Al", "Al", "N", "N", "N", "N", "N", "N", "N", "N", "Al", "Al", "Al", "Al", "Al", "Al", "Al", "Al", "N", "N", "N", "N", "N", "N", "N", "N", "Al", "Al", "Al", "Al", "Al", "Al", "Al", "Al", "N", "N", "N", "N", "N", "N", "N", "N", "Al", "Al", "Al", "Al", "Al", "Al", "Al", "Al", "N", "N", "N", "N", "N", "N", "N", "N", "Al", "Al", "Al", "Al", "Al", "Al", "Al", "Al", "N", "N", "N", "N", "N", "N", "N", "N", "Al", "Al", "Al", "Al", "Al", "Al", "Al", "Al", "N", "N", "N", "N", "N", "N", "N", "N", "Al", "Al", "Al", "Al", "Al", "Al", "Al", "Al", "N", "N", "N", "N", "N", "N", "N", "N", "Al", "Al", "Al", "Al", "Al", "Al", "Al", "Al", "N", "N", "N", "N", "N", "N", "N", "N", "Ga", "Ga", "Ga", "Pd", "Pd", "Pd", "Pd", "Pd", "Pd", "Ga", "Ga", "Ga", "Pd", "Pd", "Pd", "Pd", "Pd", "Pd", "Ga", "Ga", "Ga", "Pd", "Pd", "Pd", "Pd", "Pd", "Pd", "Ga", "Ga", "Ga", "Pd", "Pd", "Pd", "Pd", "Pd", "Pd", "Ga", "Ga", "Ga", "Pd", "Pd", "Pd", "Pd", "Pd", "Pd", "Ga", "Ga", "Ga", "Pd", "Pd", "Pd", "Pd", "Pd", "Pd", "Ga", "Ga", "Ga", "Pd", "Pd", "Pd", "Pd", "Pd", "Pd", "Ga", "Ga", "Ga", "Pd", "Pd", "Pd", "Pd", "Pd", "Pd"], "cartesian_positions_angstrom": [[-0.305, 6.824, -15.056], [-2.353, 10.406, -15.065], [1.784, 3.256, -15.061], [-0.412, 1.978, -14.868], [-4.553, 9.152, -14.852], [-2.463, 5.572, -14.781], [-3.964, 11.885, -13.738], [-1.868, 8.328, -13.619], [0.198, 4.695, -13.65], [-1.517, 13.296, -13.316], [0.564, 9.726, -13.29], [2.645, 6.113, -13.286], [0.522, 7.288, -12.568], [-1.615, 10.87, -12.556], [2.515, 3.65, -12.545], [-3.967, 9.55, -12.264], [0.184, 2.256, -12.257], [-1.782, 5.968, -12.215], [-1.534, 8.053, -10.378], [-0.005, 5.403, -10.339], [0.026, 0.045, -10.303], [-1.512, 2.645, -10.284], [-0.024, 10.8, -10.275], [-3.092, 10.753, -10.255], [1.539, 8.05, -10.236], [1.556, 2.702, -10.231], [-3.071, 8.934, -9.672], [-0.016, 8.986, -9.709], [1.574, 6.24, -9.697], [-0.008, 3.629, -9.662], [-1.551, 6.289, -9.645], [-4.637, 11.66, -9.649], [-1.567, 11.701, -9.659], [3.123, 3.566, -9.626], [-0.011, 8.969, -7.782], [-3.095, 8.955, -7.762], [1.555, 6.263, -7.773], [-1.55, 6.281, -7.749], [-0.006, 3.6, -7.754], [-4.656, 11.654, -7.744], [-1.556, 11.668, -7.749], [3.111, 3.582, -7.729], [1.546, 8.066, -7.197], [-0.0, 10.76, -7.186], [-3.102, 10.752, -7.176], [-1.547, 8.071, -7.168], [0.002, 5.386, -7.168], [1.547, 2.692, -7.17], [-1.552, 2.692, -7.171], [-6.206, 10.761, -7.155], [-4.658, 8.067, -5.274], [-3.104, 10.756, -5.268], [1.55, 8.068, -5.279], [-1.55, 8.07, -5.267], [3.105, 5.383, -5.265], [0.001, 5.383, -5.266], [0.003, -0.0, -5.257], [1.55, 2.691, -5.264], [-1.551, 11.653, -4.686], [1.557, 0.897, -4.684], [0.002, 8.966, -4.687], [-3.106, 8.964, -4.687], [1.553, 6.279, -4.686], [-1.556, 6.275, -4.69], [3.105, 3.588, -4.685], [-0.001, 3.589, -4.684], [-1.553, 11.656, -2.781], [1.553, 0.897, -2.781], [0.0, 8.966, -2.781], [-3.106, 8.966, -2.781], [1.553, 6.276, -2.781], [-1.553, 6.276, -2.781], [3.106, 3.586, -2.781], [0.0, 3.586, -2.781], [-4.659, 8.069, -2.193], [-3.106, 10.759, -2.193], [1.553, 8.069, -2.193], [-1.553, 8.069, -2.193], [3.106, 5.38, -2.193], [0.0, 5.38, -2.193], [0.0, 0.0, -2.193], [1.553, 2.69, -2.193], [-4.659, 8.069, -0.294], [-3.106, 10.759, -0.294], [1.553, 8.069, -0.294], [-1.553, 8.069, -0.294], [3.106, 5.38, -0.294], [0.0, 5.38, -0.294], [0.0, 0.0, -0.294], [1.553, 2.69, -0.294], [-1.553, 11.656, 0.294], [1.553, 0.897, 0.294], [0.0, 8.966, 0.294], [-3.106, 8.966, 0.294], [1.553, 6.276, 0.294], [-1.553, 6.276, 0.294], [3.106, 3.586, 0.294], [0.0, 3.586, 0.294], [-1.553, 11.656, 2.193], [1.553, 0.897, 2.193], [0.0, 8.966, 2.193], [-3.106, 8.966, 2.193], [1.553, 6.276, 2.193], [-1.553, 6.276, 2.193], [3.106, 3.586, 2.193], [0.0, 3.586, 2.193], [-4.659, 8.069, 2.781], [-3.106, 10.759, 2.781], [1.553, 8.069, 2.781], [-1.553, 8.069, 2.781], [3.106, 5.38, 2.781], [0.0, 5.38, 2.781], [0.0, 0.0, 2.781], [1.553, 2.69, 2.781], [-4.658, 8.066, 4.679], [-3.103, 10.761, 4.688], [1.552, 8.068, 4.694], [-1.55, 8.067, 4.681], [3.105, 5.379, 4.694], [-0.001, 5.379, 4.687], [-0.002, 0.003, 4.679], [1.552, 2.693, 4.681], [-1.543, 11.661, 5.256], [1.549, 0.901, 5.253], [-0.004, 8.964, 5.271], [-3.104, 8.96, 5.253], [1.548, 6.273, 5.272], [-1.55, 6.278, 5.275], [3.103, 3.584, 5.271], [0.003, 3.587, 5.275], [-3.108, 8.955, 7.149], [1.542, 0.899, 7.149], [-1.527, 11.67, 7.159], [1.545, 6.271, 7.182], [-0.006, 8.967, 7.181], [3.105, 3.58, 7.182], [-1.555, 6.28, 7.185], [0.003, 3.582, 7.185], [-3.096, 10.765, 7.665], [1.552, 8.068, 7.737], [3.105, 5.379, 7.737], [-4.649, 8.066, 7.756], [0.003, 0.01, 7.757], [1.556, 2.67, 7.778], [-1.568, 8.081, 7.778], [-0.012, 5.372, 7.783], [-3.051, 10.79, 9.517], [1.53, 8.04, 9.636], [3.07, 5.374, 9.637], [1.607, 2.627, 9.698], [-1.579, 8.146, 9.698], [-4.65, 8.06, 9.692], [-0.003, 0.011, 9.692], [0.018, 5.389, 9.705], [-1.548, 11.658, 10.138], [3.1, 3.602, 10.21], [0.011, 8.952, 10.21], [-1.582, 6.31, 10.215], [0.016, 3.543, 10.216], [1.553, 6.276, 10.201], [-3.16, 9.064, 10.259], [-4.601, 11.559, 10.26], [-4.032, 10.22, 11.789], [-1.926, 6.482, 12.075], [-0.005, 3.157, 12.076], [0.393, 8.099, 12.236], [2.556, 4.354, 12.238], [-1.601, 11.625, 12.286], [0.502, 0.908, 13.26], [-3.619, 8.044, 13.262], [-1.674, 4.41, 13.434], [0.838, 5.86, 13.575], [-1.184, 9.486, 13.586], [2.971, 2.296, 13.589], [-3.345, 10.618, 14.287], [0.819, 3.469, 14.393], [-1.243, 7.037, 14.392], [-1.0, 11.971, 14.975], [1.06, 8.4, 15.017], [3.152, 4.782, 15.018], [0.632, 0.939, 15.827], [-1.455, 4.536, 15.95], [-3.527, 8.139, 15.828], [2.809, 2.197, 16.133], [0.75, 5.808, 16.156], [-1.349, 9.396, 16.129], [0.229, 3.096, 17.181], [-1.858, 6.713, 17.18], [-3.928, 10.28, 17.164], [2.402, 4.36, 17.485], [0.321, 7.964, 17.484], [-1.745, 11.539, 17.471], [-0.126, 0.514, 18.286], [-2.202, 4.104, 18.337], [-4.273, 7.696, 18.284], [2.202, 1.864, 18.948], [0.13, 5.448, 18.95], [-1.94, 9.037, 18.946], [0.062, 3.02, 19.753], [-2.009, 6.604, 19.752], [-4.08, 10.192, 19.742], [2.548, 4.452, 20.045], [0.474, 8.041, 20.04], [-1.597, 11.626, 20.032], [0.456, 0.86, 21.093], [-1.606, 4.443, 21.119], [-3.685, 8.028, 21.09], [2.947, 2.29, 21.401], [0.874, 5.879, 21.399], [-1.199, 9.467, 21.393], [0.812, 3.447, 22.205], [-1.262, 7.04, 22.203], [-3.336, 10.622, 22.199], [3.137, 4.795, 22.855], [1.073, 8.378, 22.839], [-1.005, 11.972, 22.83], [0.627, 0.954, 23.653], [-1.449, 4.534, 23.673], [-3.512, 8.131, 23.641], [2.799, 2.217, 23.974], [0.735, 5.79, 23.973], [-1.338, 9.382, 23.96], [0.225, 3.111, 25.009], [-1.843, 6.698, 25.007], [-3.916, 10.29, 25.01], [2.406, 4.375, 25.308], [0.349, 7.958, 25.26], [-1.724, 11.557, 25.244], [-0.099, 0.541, 26.145], [-2.16, 4.122, 26.162], [-4.245, 7.704, 26.106], [2.225, 1.895, 26.796], [0.174, 5.457, 26.796], [-1.908, 9.052, 26.769]]}}, {"contact_face": "(011)", "contact_strains_percent": [6.0, -2.9], "area_angstrom2": 50.1, "formula": "Al54Ga16N54Pd31", "electron_barrier_eV": 3.35, "hole_barrier_eV": 2.26, "interface_energy_J_per_m2": 2.11, "rough_electron_barrier_at_the_opposite_face_eV": 2.58, "k_mesh": [6, 4, 1], "largest_force_eV_per_angstrom": 0.02, "relaxation_settled": true, "thickest_mixed_layer_angstrom": 0.0, "contact_atoms": 47, "contact_atoms_over_3.6_angstrom_from_the_semiconductors": 32, "structure_from_the_learned_potential": {"lattice_angstrom": [[4.659, 2.69, 0.0], [-4.659, 8.069, 0.0], [-1.294, -0.63, 36.808]], "species": ["Pd", "Pd", "Ga", "Ga", "Ga", "Ga", "Pd", "Pd", "Pd", "Pd", "Pd", "Pd", "Al", "Al", "Al", "Al", "Al", "Al", "N", "N", "N", "N", "N", "N", "Al", "Al", "Al", "Al", "Al", "Al", "N", "N", "N", "N", "N", "N", "Al", "Al", "Al", "Al", "Al", "Al", "N", "N", "N", "N", "N", "N", "Al", "Al", "Al", "Al", "Al", "Al", "N", "N", "N", "N", "N", "N", "Al", "Al", "Al", "Al", "Al", "Al", "N", "N", "N", "N", "N", "N", "Al", "Al", "Al", "Al", "Al", "Al", "N", "N", "N", "N", "N", "N", "Al", "Al", "Al", "Al", "Al", "Al", "N", "N", "N", "N", "N", "N", "Al", "Al", "Al", "Al", "Al", "Al", "N", "N", "N", "N", "N", "N", "Al", "Al", "Al", "Al", "Al", "Al", "N", "N", "N", "N", "N", "N", "Ga", "Ga", "Ga", "Pd", "Ga", "Pd", "Pd", "Pd", "Pd", "Pd", "Pd", "Pd", "Pd", "Ga", "Ga", "Ga", "Ga", "Pd", "Pd", "Pd", "Pd", "Pd", "Pd", "Pd", "Pd", "Ga", "Ga", "Ga", "Ga", "Pd", "Pd", "Pd", "Pd", "Pd", "Pd"], "cartesian_positions_angstrom": [[1.816, 1.988, -14.659], [0.247, 6.398, -14.592], [-0.11, 0.411, -14.436], [-2.053, 4.597, -14.382], [-1.388, 8.046, -13.341], [1.278, 4.146, -13.292], [0.878, 8.968, -13.071], [-0.703, 2.668, -13.033], [-1.189, 5.678, -12.342], [3.251, 2.655, -12.377], [1.248, 0.825, -12.189], [1.53, 6.352, -12.163], [-1.511, 2.693, -10.37], [-3.094, 5.414, -10.312], [-1.572, 8.094, -10.301], [1.552, 2.664, -10.274], [0.024, 5.384, -10.177], [4.628, 2.672, -10.197], [0.019, 3.577, -9.694], [-0.01, 8.941, -9.684], [-1.552, 6.312, -9.678], [3.078, 3.61, -9.673], [1.593, 6.291, -9.67], [-3.114, 8.955, -9.622], [0.003, 3.576, -7.754], [1.571, 6.282, -7.745], [-0.003, 8.954, -7.745], [-1.556, 6.286, -7.739], [3.094, 3.596, -7.741], [-3.108, 8.963, -7.708], [0.005, 5.38, -7.204], [4.647, 2.683, -7.185], [-3.102, 5.382, -7.18], [-1.547, 2.693, -7.174], [1.551, 2.691, -7.172], [-1.552, 8.068, -7.166], [1.554, 8.07, -5.263], [-1.551, 8.068, -5.255], [3.108, 5.381, -5.261], [0.003, 5.379, -5.273], [-0.004, -0.003, -5.264], [1.552, 2.692, -5.258], [0.001, 8.966, -4.688], [1.55, 0.895, -4.692], [1.552, 6.276, -4.693], [-1.55, 6.273, -4.692], [3.106, 3.586, -4.689], [-0.0, 3.59, -4.69], [0.0, 8.966, -2.781], [1.553, 0.897, -2.781], [1.553, 6.276, -2.781], [-1.553, 6.276, -2.781], [3.106, 3.586, -2.781], [0.0, 3.586, -2.781], [1.553, 8.069, -2.193], [-1.553, 8.069, -2.193], [3.106, 5.38, -2.193], [0.0, 5.38, -2.193], [0.0, 0.0, -2.193], [1.553, 2.69, -2.193], [1.553, 8.069, -0.294], [-1.553, 8.069, -0.294], [3.106, 5.38, -0.294], [0.0, 5.38, -0.294], [0.0, 0.0, -0.294], [1.553, 2.69, -0.294], [0.0, 8.966, 0.294], [1.553, 0.897, 0.294], [1.553, 6.276, 0.294], [-1.553, 6.276, 0.294], [3.106, 3.586, 0.294], [0.0, 3.586, 0.294], [0.0, 8.966, 2.193], [1.553, 0.897, 2.193], [1.553, 6.276, 2.193], [-1.553, 6.276, 2.193], [3.106, 3.586, 2.193], [0.0, 3.586, 2.193], [1.553, 8.069, 2.781], [-1.553, 8.069, 2.781], [3.106, 5.38, 2.781], [0.0, 5.38, 2.781], [0.0, 0.0, 2.781], [1.553, 2.69, 2.781], [1.552, 8.067, 4.678], [-1.551, 8.067, 4.683], [3.103, 5.384, 4.681], [0.0, 5.382, 4.677], [0.006, -0.003, 4.683], [1.555, 2.689, 4.677], [0.004, 8.958, 5.281], [1.559, 0.896, 5.274], [1.546, 6.28, 5.291], [-1.556, 6.269, 5.28], [3.108, 3.588, 5.257], [0.001, 3.592, 5.263], [3.106, 3.587, 7.148], [0.006, 3.595, 7.151], [-1.561, 6.266, 7.175], [-3.098, 8.967, 7.176], [0.006, 8.958, 7.181], [1.545, 6.284, 7.195], [-1.544, 2.698, 7.732], [-0.002, 10.756, 7.73], [1.55, 2.704, 7.74], [-1.542, 8.047, 7.77], [-0.014, 5.378, 7.802], [-3.102, 5.382, 7.834], [-1.516, 2.659, 9.602], [-0.002, 0.038, 9.619], [1.576, 2.694, 9.647], [-1.566, 8.055, 9.663], [-0.031, 5.357, 9.694], [-3.105, 5.393, 9.75], [1.557, 0.901, 10.114], [3.109, 3.595, 10.185], [1.568, 6.237, 10.205], [-0.025, 8.994, 10.239], [-0.002, 3.564, 10.28], [-1.545, 6.282, 10.397], [1.73, 5.737, 12.022], [-0.495, 9.42, 12.059], [0.107, 3.106, 12.226], [1.598, 1.135, 12.227], [-1.504, 6.383, 12.444], [3.113, 3.631, 12.435], [1.014, 7.762, 13.183], [0.237, 5.062, 13.837], [-4.058, 7.663, 14.114], [-1.401, 8.452, 14.267], [-1.685, 3.137, 14.156], [-2.047, 5.9, 15.25], [1.0, 2.3, 14.852], [3.259, 3.36, 15.087], [0.534, 7.05, 15.512], [-2.727, 8.251, 16.361], [-0.688, 3.888, 16.305], [1.601, 4.88, 16.425], [-0.042, 9.325, 16.594], [-0.35, 1.497, 17.33], [-0.801, 6.663, 17.598], [1.93, 7.369, 17.718], [2.253, 2.36, 17.595], [-3.148, 7.67, 18.773], [-0.01, 4.046, 18.72], [2.364, 5.027, 18.866], [-0.505, 8.783, 18.981], [1.066, 1.932, 19.778], [-1.819, 5.64, 19.858], [0.595, 6.609, 20.033], [3.641, 3.056, 19.948], [-1.351, 3.224, 21.052], [-1.767, 8.378, 21.102], [0.881, 9.155, 21.333], [1.307, 4.017, 21.315]]}, "structure_relaxed_in_r2scan": {"lattice_angstrom": [[4.659, 2.69, 0.0], [-4.659, 8.069, 0.0], [-1.283, -0.618, 36.837]], "species": ["Pd", "Pd", "Ga", "Ga", "Ga", "Ga", "Pd", "Pd", "Pd", "Pd", "Pd", "Pd", "Al", "Al", "Al", "Al", "Al", "Al", "N", "N", "N", "N", "N", "N", "Al", "Al", "Al", "Al", "Al", "Al", "N", "N", "N", "N", "N", "N", "Al", "Al", "Al", "Al", "Al", "Al", "N", "N", "N", "N", "N", "N", "Al", "Al", "Al", "Al", "Al", "Al", "N", "N", "N", "N", "N", "N", "Al", "Al", "Al", "Al", "Al", "Al", "N", "N", "N", "N", "N", "N", "Al", "Al", "Al", "Al", "Al", "Al", "N", "N", "N", "N", "N", "N", "Al", "Al", "Al", "Al", "Al", "Al", "N", "N", "N", "N", "N", "N", "Al", "Al", "Al", "Al", "Al", "Al", "N", "N", "N", "N", "N", "N", "Al", "Al", "Al", "Al", "Al", "Al", "N", "N", "N", "N", "N", "N", "Ga", "Ga", "Ga", "Pd", "Ga", "Pd", "Pd", "Pd", "Pd", "Pd", "Pd", "Pd", "Pd", "Ga", "Ga", "Ga", "Ga", "Pd", "Pd", "Pd", "Pd", "Pd", "Pd", "Pd", "Pd", "Ga", "Ga", "Ga", "Ga", "Pd", "Pd", "Pd", "Pd", "Pd", "Pd"], "cartesian_positions_angstrom": [[1.815, 1.97, -14.731], [0.224, 6.398, -14.659], [-0.146, 0.448, -14.485], [-2.101, 4.602, -14.434], [-1.39, 8.014, -13.341], [1.28, 4.128, -13.355], [0.867, 8.954, -13.084], [-0.709, 2.67, -13.058], [-1.18, 5.629, -12.396], [3.219, 2.622, -12.426], [1.208, 0.815, -12.27], [1.515, 6.337, -12.244], [-1.514, 2.702, -10.391], [-3.099, 5.403, -10.351], [-1.584, 8.101, -10.282], [1.566, 2.658, -10.289], [0.025, 5.389, -10.214], [4.632, 2.678, -10.247], [0.027, 3.582, -9.698], [-0.009, 8.947, -9.683], [-1.559, 6.31, -9.68], [3.088, 3.616, -9.667], [1.588, 6.289, -9.659], [-3.118, 8.957, -9.605], [0.005, 3.578, -7.779], [1.57, 6.281, -7.761], [-0.001, 8.957, -7.768], [-1.557, 6.284, -7.761], [3.098, 3.596, -7.761], [-3.11, 8.964, -7.718], [0.003, 5.38, -7.196], [4.647, 2.683, -7.173], [-3.103, 5.383, -7.174], [-1.544, 2.694, -7.17], [1.552, 2.694, -7.164], [-1.55, 8.068, -7.163], [1.554, 8.07, -5.27], [-1.55, 8.068, -5.263], [3.109, 5.382, -5.269], [0.001, 5.379, -5.28], [-0.005, -0.003, -5.268], [1.552, 2.694, -5.265], [0.002, 8.965, -4.681], [1.552, 0.896, -4.687], [1.552, 6.276, -4.688], [-1.55, 6.274, -4.685], [3.106, 3.588, -4.681], [0.0, 3.59, -4.682], [0.0, 8.966, -2.781], [1.553, 0.897, -2.781], [1.553, 6.276, -2.781], [-1.553, 6.276, -2.781], [3.106, 3.586, -2.781], [0.0, 3.586, -2.781], [1.553, 8.069, -2.193], [-1.553, 8.069, -2.193], [3.106, 5.38, -2.193], [0.0, 5.38, -2.193], [0.0, 0.0, -2.193], [1.553, 2.69, -2.193], [1.553, 8.069, -0.294], [-1.553, 8.069, -0.294], [3.106, 5.38, -0.294], [0.0, 5.38, -0.294], [0.0, 0.0, -0.294], [1.553, 2.69, -0.294], [0.0, 8.966, 0.294], [1.553, 0.897, 0.294], [1.553, 6.276, 0.294], [-1.553, 6.276, 0.294], [3.106, 3.586, 0.294], [0.0, 3.586, 0.294], [0.0, 8.966, 2.193], [1.553, 0.897, 2.193], [1.553, 6.276, 2.193], [-1.553, 6.276, 2.193], [3.106, 3.586, 2.193], [0.0, 3.586, 2.193], [1.553, 8.069, 2.781], [-1.553, 8.069, 2.781], [3.106, 5.38, 2.781], [0.0, 5.38, 2.781], [0.0, 0.0, 2.781], [1.553, 2.69, 2.781], [1.55, 8.066, 4.681], [-1.552, 8.066, 4.687], [3.101, 5.384, 4.685], [-0.002, 5.384, 4.68], [0.005, -0.002, 4.688], [1.554, 2.688, 4.681], [0.004, 8.958, 5.273], [1.56, 0.896, 5.268], [1.544, 6.28, 5.287], [-1.558, 6.268, 5.275], [3.106, 3.589, 5.25], [-0.001, 3.594, 5.255], [3.104, 3.587, 7.146], [0.004, 3.595, 7.149], [-1.561, 6.266, 7.176], [-3.1, 8.967, 7.179], [0.006, 8.956, 7.18], [1.543, 6.286, 7.2], [-1.545, 2.698, 7.719], [-0.007, 10.755, 7.71], [1.548, 2.706, 7.721], [-1.542, 8.047, 7.754], [-0.015, 5.376, 7.792], [-3.101, 5.385, 7.826], [-1.517, 2.659, 9.599], [-0.007, 0.038, 9.608], [1.571, 2.691, 9.637], [-1.57, 8.059, 9.66], [-0.034, 5.356, 9.698], [-3.108, 5.401, 9.761], [1.55, 0.9, 10.076], [3.104, 3.592, 10.153], [1.57, 6.238, 10.184], [-0.033, 9.004, 10.221], [-0.002, 3.56, 10.269], [-1.541, 6.289, 10.387], [1.729, 5.758, 12.009], [-0.508, 9.42, 12.057], [0.121, 3.064, 12.219], [1.614, 1.092, 12.211], [-1.493, 6.424, 12.448], [3.109, 3.654, 12.404], [1.063, 7.802, 13.162], [0.243, 5.062, 13.805], [-4.097, 7.687, 14.139], [-1.384, 8.424, 14.252], [-1.696, 3.157, 14.134], [-2.038, 5.904, 15.254], [0.988, 2.318, 14.845], [3.226, 3.407, 15.062], [0.54, 7.06, 15.493], [-2.73, 8.229, 16.335], [-0.681, 3.876, 16.282], [1.592, 4.887, 16.423], [-0.035, 9.313, 16.613], [-0.361, 1.48, 17.315], [-0.776, 6.67, 17.593], [1.95, 7.37, 17.696], [2.242, 2.34, 17.558], [-3.133, 7.659, 18.768], [0.004, 4.036, 18.697], [2.352, 5.035, 18.86], [-0.512, 8.79, 18.984], [1.072, 1.917, 19.75], [-1.812, 5.612, 19.842], [0.592, 6.605, 20.013], [3.654, 3.054, 19.922], [-1.362, 3.209, 21.051], [-1.727, 8.387, 21.128], [0.901, 9.185, 21.328], [1.293, 4.016, 21.287]]}}], "notes_on_the_results": {"notes": ["the search could add or remove atoms at the chemical potentials given, as if from a reservoir, and the interface energy includes what that gained; had the two crystals been their only source, with pure elements left over, the same cells would give 2.20 J/m², or less if those elements reacted in turn"]}, "run_times": ["structure search with the learned potential PET-MAD, 2 runs (155 to 234 atoms): 576 to 814 s each on 16 vCPUs (Intel Xeon).", "r²SCAN relaxation in our DFT code, 2 runs (155 to 234 atoms): 267 to 833 s each on 16 vCPUs (AMD EPYC).", "r²SCAN single point in our DFT code (234 atoms): 1,238 s on 16 vCPUs (AMD EPYC).", "r²SCAN single point in our DFT code (155 atoms): 235 s on 16 vCPUs (Intel Xeon)."]}